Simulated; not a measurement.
{"formula": "GdH3", "space_group": "P-3c1", "property": "band gap and magnetic moments under pressure", "method": {"name": "r²SCAN, from cells of slightly less and more volume with the shape and atoms relaxed, at 0 K", "program": "dft", "known_error": "In our tests of r²SCAN on nine mostly stiff crystals without moments, the gap's dE/d ln V was on average 1.0 eV from the measured one and its dE/dP 7 meV per GPa, though a soft crystal's error per GPa can be many times that, and those tests say nothing of a magnet's slopes."}, "notes": ["The remaining notes are on the crystal's structure and ground state.", "r²SCAN can choose the wrong magnetic order, or give one to a crystal that really has none."], "caution": "The crystal's structure or ground state is in some doubt; see the notes after the results.", "values": {"gap_slope_with_pressure_meV_per_GPa": -27.5, "gap_slope_with_log_volume_eV": 2.15, "least_direct_gap_slope_with_log_volume_eV": 2.15, "log_moment_slope_with_log_volume": 0.01, "hydrostatic_bulk_modulus_GPa": 78.1}, "measured": ["Measured: bulk modulus 80 GPa (hcp, pressure derivative fixed at 4, X-ray compression)."], "structure": {"cell": {"a": 6.432, "c": 6.694}, "sites": [["Gd", "6f", 0.3366, 0, 0.25], ["H", "2a", 0, 0, 0.25], ["H", "4d", "1/3", "2/3", 0.1893], ["H", "12g", 0.0278, 0.3498, 0.908]], "relaxed_in": "r²SCAN", "starting_structure": "a measured one from the Crystallography Open Database"}, "ground_state": {"method": "r²SCAN", "program": "dft", "energy_above_hull_meV_per_atom": 0, "band_gap_eV": 0.3, "magnetic_order": "antiferromagnetic", "kind_of_order_is_decided_in_this_method": false}, "notes_on_the_results": {"notes": ["With 1% less and more volume (steps of 0.01 in ln V), and the shape and atoms relaxed, in the same magnetic order, the pressure changes by +0.79 and −0.77 GPa, which is a bulk modulus of 78.1 GPa. Each 1% of volume changes a by 0.30% and c by 0.40%.", "The r²SCAN gap changes by −21 meV when squeezed and by +22 meV when stretched, so dE/d ln V is 2.15 eV and dE/dP is −27.5 meV per GPa.", "The gap stays direct, so the least direct gap has nearly the same slope.", "The integral of the spin density's size, which is 1.78 μB per atom, changes by −0.01% when squeezed and by +0.01% when stretched, so d ln m/d ln V is 0.01.", "The remaining notes are on the crystal's structure and ground state.", "The magnetic order is undecided, since the lowest states are too close to rank with confidence.", "In r²SCAN, a gap as narrow as this crystal's is often half the real one, or less."]}, "run_times": {"this_property": ["r²SCAN relaxation in a fixed cell, 5 runs (24 atoms, 180 k-points, spin-polarised): from 19 s (1 step) to 40 s (4 steps) on 16 vCPUs (AMD EPYC), summing to 2.5 min.", "r²SCAN single point with band energies, 3 runs (24 atoms, 180 k-points, bands at 50 k-points, spin-polarised): 21 to 26 s each on 16 vCPUs (AMD EPYC), summing to 70 s.", "Together these used 59 vCPU-minutes."]}}